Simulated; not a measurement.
{"formula": "Mg3AuBi", "space_group": "P2_1/m", "property": "Mössbauer parameters", "of": {"nucleus": "197Au"}, "method": {"name": "r²SCAN", "program": "dft", "known_error": "Those of linear gold(I) were 11 to 38% too small, and those of square-planar gold(III) up to 1.9 mm/s off, most of all where the measured one is near zero."}, "notes": ["Spin–orbit coupling is left out, which can move the gradients at and beside Au and Bi. In our tests it moved some heavy elements' by next to nothing, and Bi's in Bi₂Se₃ by over half.", "The line was fitted to shifts from −1.47 to +2.45 mm/s, so one outside that range may be further off."], "values": {"sites": {"Au": {"isomer_shift_mm_per_s": null, "quadrupole_splitting_mm_per_s": 2.66, "Vzz_1e21_V_per_m2": 25.1, "asymmetry": 0.07, "Vzz_axis": "at 80° to its shortest bond (to Mg)"}}}, "structure": {"cell": {"a": 7.361, "b": 4.397, "c": 7.717, "beta": 110.82}, "sites": [["Mg", "2e", 0.021, 0.25, 0.2197], ["Mg", "2e", 0.3301, 0.25, 0.9539], ["Mg", "2e", 0.6815, 0.25, 0.3877], ["Au", "2e", 0.0807, 0.25, 0.6176], ["Bi", "2e", 0.667, 0.25, 0.7865]], "relaxed_in": "r²SCAN", "starting_structure": "a calculated one from the Alexandria database"}, "ground_state": {"method": "r²SCAN", "program": "dft", "energy_above_hull_meV_per_atom": 94, "magnetic_order": "none"}, "notes_on_the_results": {"notes": ["The parameters are for atoms at rest. Velocities are for the γ ray of 77.3 keV. The splitting has the sign of eQVzz, for the ground level's tabulated quadrupole moment Q of +547 mb (Stone, IAEA, INDC(NDS)-0833, 2021).", "At Au the isomer shift comes out as +5.21 mm/s.", "By Löwdin's projections in the DFT code, Au's d orbitals hold 9.82 electrons, and dxy + dx²−y² − (dxz + dyz)/2 − dz² is −0.03, with z along the axis of Vzz. These counts move charge from anions to cations, so they compare only between sites with like neighbours, and to about 0.03 electron. A positive imbalance makes Vzz more positive, but uneven p orbitals, which aren't counted, often outweigh it.", "The isomer shift is against a source in Pt, from the density at the nucleus by a straight line that is fitted to the measured shifts of 12 sites. It misses those by nearly a fifth of their range, so the shift isn't given as a value."]}, "run_times": {"this_property": ["r²SCAN single point with electric field gradients (10 atoms, 1,760 k-points): 31 s on 16 vCPUs (Intel Xeon).", "r²SCAN single point with electric field gradients on a coarser k-mesh as a check (10 atoms, 840 k-points): 79 s on 4 vCPUs (Intel Xeon).", "r²SCAN single point (10 atoms, 384 k-points): 15 s on 16 vCPUs (AMD EPYC).", "Together these used 18 vCPU-minutes."]}}